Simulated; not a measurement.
{"formula": "Sr2MgWN4", "space_group": "Pmmn", "property": "Seebeck coefficient against doping and temperature", "of": {"carriers": "electrons"}, "method": {"name": "Boltzmann equation at a constant relaxation time, on r²SCAN's bands with spin–orbit coupling", "program": "The DFT code and BoltzTraP2 26.3.1", "known_error": "In our only tests with gaps over 1 eV in r²SCAN, on three oxides and TiCoSb, whose gaps reach 2.2 eV, it fell short of all 14 measured coefficients, typically by a third."}, "notes": ["BoltzTraP2 interpolated the bands from 199 k-points that symmetry leaves distinct, and misses further points near the edges by about 1 meV.", "Each mass is that of one parabolic band with as many electrons and the same conductivity or Seebeck coefficient.", "The values without an axis are for grains of all orientations side by side.", "While one sign of carrier conducts, the coefficient depends on how the relaxation time changes with energy, and not on its length. The second set of values has scattering in proportion to the density of states, which in doped crystals missed measurements by more, nearly always falling short, and sometimes had the wrong sign.", "The highest power factor is sought among the dopings of 10¹⁷ to 10²¹ per cm³ that give the coefficient the carriers' own sign, and leave the Fermi level within 0.5 eV of the gap.", "Doping only moves the Fermi level in the static crystal's bands, which is crude at 10²¹ per cm³. Phonon drag and polarons are left out, and whether the crystal can be so doped or so heated isn't calculated.", "The remaining notes are on the crystal's structure and ground state.", "The gap in r²SCAN is typically 20 to 30% too narrow, by our tests."], "values": {"net_doping_per_cm3": [1e+18, 1e+19, 1e+20, 1e+21], "seebeck_coefficient_microvolt_per_K": {"300 K": [-553, -355, -164, -37], "600 K": [-628, -430, -234, -70], "900 K": [-672, -474, -277, -98]}, "seebeck_coefficient_with_scattering_by_density_of_states_microvolt_per_K": {"300 K": [-526, -329, -142, -24], "600 K": [-599, -401, -206, -50], "900 K": [-640, -442, -246, -72]}, "seebeck_coefficient_by_axis_microvolt_per_K": {"a": {"300 K": [-549, -351, -160, -36], "600 K": [-623, -425, -230, -68], "900 K": [-667, -469, -272, -95]}, "b": {"300 K": [-554, -356, -165, -42], "600 K": [-632, -434, -239, -75], "900 K": [-677, -479, -282, -101]}, "c": {"300 K": [-569, -371, -180, -31], "600 K": [-641, -443, -245, -65], "900 K": [-680, -482, -284, -101]}}, "conductivity_over_relaxation_time_1e18_per_ohm_m_s": {"300 K": [0.025, 0.25, 2.5, 24], "600 K": [0.025, 0.25, 2.5, 23], "900 K": [0.024, 0.24, 2.4, 23]}, "conductivity_over_relaxation_time_by_axis_1e18_per_ohm_m_s": {"a": {"300 K": [0.045, 0.45, 4.4, 38], "600 K": [0.043, 0.43, 4.2, 37], "900 K": [0.041, 0.41, 4.0, 36]}, "b": {"300 K": [0.023, 0.23, 2.3, 23], "600 K": [0.023, 0.23, 2.3, 23], "900 K": [0.023, 0.23, 2.3, 22]}, "c": {"300 K": [0.0087, 0.088, 0.93, 10], "600 K": [0.0098, 0.098, 1.0, 9.9], "900 K": [0.01, 0.1, 1.0, 9.6]}}, "fermi_level_above_the_conduction_band_bottom_eV": {"300 K": [-0.11, -0.04, 0.03, 0.24], "600 K": [-0.26, -0.14, -0.01, 0.24], "900 K": [-0.43, -0.25, -0.06, 0.23]}, "conductivity_mass_in_electron_masses": {"300 K": [1.1, 1.1, 1.1, 1.2], "600 K": [1.1, 1.1, 1.1, 1.2], "900 K": [1.2, 1.2, 1.2, 1.3]}, "seebeck_mass_in_electron_masses": {"300 K": [1.6, 1.6, 1.5, 1.2], "600 K": [1.4, 1.4, 1.4, 1.2], "900 K": [1.3, 1.3, 1.3, 1.2]}, "highest_power_factor_over_relaxation_time_1e10_W_per_m_K2_s": {"300 K": 6.8, "600 K": 16, "900 K": 26}, "doping_at_that_power_factor_per_cm3": {"300 K": 1e+20, "600 K": 3e+20, "900 K": 4e+20}, "seebeck_coefficient_at_that_power_factor_microvolt_per_K": {"300 K": -155, "600 K": -152, "900 K": -158}, "gap_of_these_bands_eV": 2.08}, "structure": {"origin_choice": 2, "cell": {"a": 5.935, "b": 7.112, "c": 6.16}, "sites": [["Sr", "4e", 0.25, 0.0019, 0.238], ["Mg", "2a", 0.25, 0.25, 0.7872], ["W", "2b", 0.25, 0.75, 0.7982], ["N", "4e", 0.25, 0.5219, 0.6443], ["N", "4f", 0.5047, 0.25, 0.0143]], "relaxed_in": "r²SCAN", "starting_structure": "a calculated one from the Alexandria database"}, "ground_state": {"method": "r²SCAN", "program": "dft", "energy_above_hull_meV_per_atom": 40, "magnetic_order": "none"}, "notes_on_the_results": {"notes": ["The bands have a gap of 2.08 eV, against a gap of 2.08 eV without spin–orbit coupling.", "Within 0.3 eV of their bottom, the conduction bands have minima at Γ (one valley).", "The remaining notes are on the crystal's structure and ground state.", "The crystal's relaxation began in space group Pmn2_1 with 16 atoms in the primitive cell, and ended within 0.03 Å of the higher symmetry of space group Pmmn."]}, "run_times": {"this_property": ["r²SCAN+SOC single point with band energies, 3 runs (16 atoms, 36 k-points): from 21 s (bands at 36 k-points) to 43 s (bands at 140 k-points) on 16 vCPUs, summing to 1.7 min.", "BoltzTraP2, band interpolation and Boltzmann transport (16 atoms, 12 bands, 199 irreducible k-points): 5 s on 4 vCPUs (AMD EPYC).", "BoltzTraP2, band interpolation and search for valleys (16 atoms, 12 bands, 199 irreducible k-points): 3 s on 4 vCPUs (AMD EPYC).", "Together these used 28 vCPU-minutes."]}}